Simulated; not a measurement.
{"formula": "LaMg5Ga3", "space_group": "Cmcm", "property": "relaxed structure and formation energy", "method": {"name": "r²SCAN", "program": "dft", "known_error": "On alloys and other crystals with few anions or none in our tests, it missed measured formation enthalpies by 0.05 eV per atom and volumes by 1.5% on average. Its competing phases and elements may have used any of our builds. Put on one zero, their energies agreed within 0.13 meV per atom in nine of ten, but about one magnetic run in fifty ended in another state."}, "notes": ["A learned potential took the relaxation's first steps, and DFT finished it. No distortion of lower symmetry was looked for, except any that an order of spins or orbitals brings, so the crystal may be unstable against one.", "The hull is built from a list of measured and predicted phases of these elements, in the same method. Most of those were relaxed by a learned potential and then loosely by DFT, which in a few left the potential's cell as it was.", "The states at the Fermi level are averaged over about 0.1 eV.", "A label such as Mg1 counts that element's sites, in the structure's order.", "The formation energy is relative to double hcp La, hcp Mg and α-Ga.", "Our list of phases has no other structure of this formula, so none was compared."], "structure": {"cell": {"a": 4.34, "b": 14.275, "c": 13.12}, "sites": [["La", "4c", 0, 0.1606, 0.25], ["Mg", "4a", 0, 0, 0], ["Mg", "8f", 0, 0.1966, 0.5539], ["Mg", "8f", 0, 0.4352, 0.1421], ["Ga", "4c", 0, 0.866, 0.25], ["Ga", "8f", 0, 0.3846, 0.5681]], "relaxed_in": "r²SCAN", "before_relaxation": {"source": "a calculated one from the Alexandria database", "space_group": "Cmcm", "cell": {"a": 4.352, "b": 14.339, "c": 13.222}, "sites": [["La", "4c", 0, 0.1615, 0.25], ["Mg", "4a", 0, 0, 0], ["Mg", "8f", 0, 0.1973, 0.5523], ["Mg", "8f", 0, 0.4324, 0.142], ["Ga", "4c", 0, 0.8595, 0.25], ["Ga", "8f", 0, 0.3858, 0.5709]]}}, "values": {"formation_energy_eV_per_atom": -0.253, "energy_above_hull_meV_per_atom": 93, "cohesive_energy_eV_per_atom": 2.59, "band_gap_eV": 0.0, "states_at_fermi_level_per_eV_per_atom": 0.36, "unenhanced_sommerfeld_coefficient_mJ_per_K2_per_mol_of_atoms": 0.85, "density_g_per_cm3": 3.84, "volume_Å3_per_atom": 22.58, "magnetic_order": "none", "dimensions_of_bonding": 3, "is_polar": false, "nearest_neighbours_Å": {"Mg–Ga": 2.69, "La–Ga": 3.29}, "neighbours": {"La": "6 Ga (4 at 3.29 and 2 at 3.65 Å)", "Mg1": "4 Ga at 2.87 Å and 6 Mg (2 at 2.89 and 4 at 3.01 Å)", "Mg2": "4 Ga (1 at 2.69, 1 at 2.72 and 2 at 2.94 Å) and 5 Mg (1 at 2.89, 2 at 3.01 and 2 at 3.10 Å)", "Mg3": "4 Ga (1 at 2.75, 2 at 2.77 and 1 at 2.85 Å) and 5 Mg (1 at 2.83, 2 at 3.01 and 2 at 3.10 Å)", "Ga1": "6 Mg (2 at 2.72 and 4 at 2.77 Å) and 2 La at 3.65 Å", "Ga2": "7 Mg at 2.69 to 2.94 Å and 2 La at 3.29 Å"}, "shortest_distances_of_other_pairs_Å": {"Ga–Ga": 3.75, "La–Mg": 3.93}, "lowest_mixture_of_other_formulas": [{"formula": "LaMg2Ga2", "space_group": "I4/mmm", "share_of_atoms": 0.556, "formation_energy_eV_per_atom": -0.523, "structure_is_from": "OQMD"}, {"formula": "Mg5Ga2", "space_group": "Ibam", "share_of_atoms": 0.389, "formation_energy_eV_per_atom": -0.142, "structure_is_from": "the Materials Project"}, {"formula": "Mg", "share_of_atoms": 0.056}], "energy_above_that_mixture_meV_per_atom": 93}, "notes_on_the_results": {"notes": ["No moments survive from a start with parallel spins."]}, "run_times": {"relaxation_and_ground_state": ["The learned potential PET-MAD, first guess at the structure, which DFT may not use (18 atoms): 14 s on 4 vCPUs (Intel Xeon).", "r²SCAN single point, 2 runs (18 atoms): 26 s (80 k-points, light settings) and 62 s (24 k-points, spin-polarised) on 4 vCPUs (Intel Xeon).", "r²SCAN single point, 2 runs (18 atoms): 20 s (240 k-points) and 20 s (80 k-points, spin-polarised, light settings) on 16 vCPUs (Intel Xeon).", "r²SCAN relaxation (18 atoms, 96 k-points, 6 steps): 10 s on 16 vCPUs (AMD EPYC).", "r²SCAN single point with band energies (18 atoms, 108 k-points, bands at 130 k-points): 10 s on 16 vCPUs (AMD EPYC).", "Together these used 23 vCPU-minutes."]}}